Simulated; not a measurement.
{"material": "amorphous SiO₂/largely crystalline HfO₂ with an oxide layer of V, at 10.9×10¹⁴ cations/cm²", "family": "thinner and thicker dipole layers between amorphous silica and largely crystalline hafnia", "design": {"dopant": "V", "codopant": null, "share": 50, "cations": 12}, "added_cations_1e14_per_cm2": {"V": 10.88}, "method": "Learned potentials made this structure. NEP89 quenched the two films, and PET-MAD relaxed them, and then, with every mass set to 25 u, melted the middle of the stack at 5000 K, held it at 3200 K for 4.5 ps, cooled it to 1400 K in 9 ps and then to 100 K, and relaxed it. r²SCAN at 500 eV (PAW, Γ point, dipole correction) then relaxed it for up to 12 steps, towards 0.12 eV/Å. Atoms tagged 0 stayed where the potentials put them, and those tagged 2 moved as one body. The undoped stacks' and crystalline oxides' values were calculated beforehand in the DFT code, with the same PAW files. A threshold shift is the vacuum step of a blank, which is the same stack with a layer of HfO₂, less this stack's. Each film's order is measured by the strongest Bragg peak of its outermost 12 cations, which is 1 in a perfect crystal. With only that many atoms, even a glass has a sizeable peak by chance. They are mostly atoms that are held during the melt, so either film can be less ordered nearer the layer. A cell counts only if a chain of bonds to oxygen joins the silica to the hafnia. By our own rule, a bond is within 1.25 times the sum of two covalent radii, or 3.1 Å for Ag, Cd, Hg, Tl, Pb, Bi and Po. This test wasn't applied to the blank's cells, or to those of the check against measurements. The blank's layer has as many cations as this one. What HSE06 adds to the blank is taken from a blank with eight.", "check_against_measurements": "At this dose the method failed its check. With La, Al and Y, mean shifts from the blank were 0.37 V off, where predicting no shift gives 0.29, though the three came out in the measured order. From the stack with no layer, which wasn't the check's zero, they were 0.20 V off. The measured values were interpolated or scaled from other doses, and the other elements and quantities are unchecked at this one. No measured shift was compared for V.", "limits": "There is no silicon channel, gate metal or fixed charge, and the layer was put at the interface by hand. The potentials have no explicit long-range electrostatics. PET-MAD's energies favour large dipoles more than r²SCAN's do, so it probably exaggerates differences between layers. The slab's free faces can set its gap. The melt's height is fixed by an assumed volume for each oxide, which the added thickness mostly repeats.", "zero_of_the_shifts": "The blank only adds HfO₂ to HfO₂, which should shift nothing, yet its vacuum step lies 0.41 ± 0.05 V from that of the stack with no layer, for an unknown cause. So the zero of these shifts is unsure by about that much, and those from the blank were mostly more negative than the measured ones.", "threshold_shift_of_all_cells_V": {"mean": -0.652, "standard_error": 0.079, "cells": 111, "mean_from_the_stack_with_no_layer": -0.259}, "r2SCAN": {"vacuum_step_hafnia_less_silica_eV": -1.534, "slab_gap_eV": 2.151, "highest_filled_state_shares": {"Si": 0.0, "O": 0.95, "Hf": 0.04, "V": 0.0}, "lowest_empty_state_shares": {"Si": 0.0, "O": 0.26, "Hf": 0.03, "V": 0.71}, "threshold_shift_V": -0.288, "largest_force_left_eV_per_angstrom": 0.387, "dopants": {"V": {"effective_coordination_number": 3.76, "oxygen_bond_angstrom": 1.716, "share_of_its_oxygens_on_Si": 0.14, "share_of_its_oxygens_on_Hf": 0.56}}, "strongest_Bragg_peak_of_the_outermost": {"Hf": 1.0, "Si": 0.72}, "fewest_bonds_to_cut_to_part_the_films": 2, "Si_O_Si_bridges": 45, "oxygens_on_one_Si": 6, "O_O_bonds": 0}, "structure_from_the_learned_potentials": {"cell_angstrom": [10.5, 10.5, 32.0], "elements": "Si Si Si O O O O O Si O O O O O O O O O Si O Si O O O Si O O O O O Si O Si O O Si Si O Si Si Si O O O Si O O O Si O O Si O Si Si O O O O O O O O Si O O O Si Si O Si Si Hf O O Hf Hf O Hf O O O O O O Hf O Hf O Hf Hf O O Hf Hf O O O O Hf O O Hf O O O O Hf Hf Hf O Hf O O O O O Hf O O O O O Hf O Hf Hf O Hf O O O Hf O Hf O O O O O Hf O O O O O V O O V O V O V O O O O O O O V O O V O O O V O O O O O O O V O V V O O O V O V", "tags": "101000110010010110110100101010110101100011110110011011010001100101011000122122212221121222221212122211121121112211112121112121221111222221211121111111111111111111111111111111111111111111", "positions_angstrom": [[4.734, 8.29, 11.385], [5.356, 6.507, 6.018], [5.466, 1.695, 9.358], [4.18, 5.397, 5.857], [1.628, 4.806, 5.785], [1.114, 8.47, 7.952], [4.718, 2.559, 10.505], [5.145, 4.154, 12.512], [8.049, 5.33, 6.23], [6.78, 2.412, 8.682], [9.11, 1.251, 13.321], [6.089, 2.103, 6.166], [2.906, 4.525, 8.081], [3.549, 2.102, 12.943], [0.042, 10.028, 6.153], [8.775, 3.178, 11.65], [4.628, 6.9, 12.225], [6.75, 5.894, 5.424], [2.969, 5.588, 9.294], [5.558, 9.359, 12.263], [1.043, 8.726, 6.36], [5.468, 7.963, 9.964], [2.514, 9.02, 5.8], [9.442, 9.755, 8.486], [0.612, 1.56, 9.694], [4.476, 9.098, 7.704], [3.342, 9.019, 10.962], [7.927, 3.803, 6.738], [1.943, 0.08, 12.499], [8.487, 1.21, 6.935], [9.795, 4.004, 10.735], [2.053, 0.858, 10.033], [0.017, 8.71, 9.11], [0.064, 4.794, 11.956], [3.513, 2.834, 6.144], [2.152, 1.425, 13.396], [9.312, 0.229, 12.066], [0.571, 7.324, 5.699], [4.574, 1.642, 6.517], [4.758, 7.742, 8.538], [4.863, 2.586, 12.136], [10.074, 0.882, 10.776], [5.879, 0.326, 10.099], [6.036, 1.507, 12.474], [0.358, 5.767, 6.138], [0.443, 3.141, 9.965], [0.842, 9.118, 10.424], [5.62, 6.753, 7.6], [9.351, 6.058, 8.664], [1.63, 5.783, 10.196], [8.976, 4.908, 9.705], [4.083, 9.208, 6.123], [4.17, 5.194, 10.304], [1.385, 5.724, 11.813], [9.804, 0.37, 7.357], [9.659, 7.399, 9.488], [4.896, 7.964, 5.399], [0.142, 5.61, 7.759], [4.504, 1.344, 8.122], [7.878, 10.253, 11.574], [10.011, 9.446, 12.728], [0.369, 1.413, 8.062], [4.37, 0.25, 5.699], [4.22, 5.354, 11.923], [9.456, 5.36, 5.403], [1.069, 7.143, 12.487], [3.315, 7.041, 8.704], [2.074, 10.01, 10.989], [6.34, 0.134, 11.644], [8.207, 6.273, 7.55], [3.06, 4.377, 6.458], [7.349, 2.369, 7.146], [6.463, 7.729, 20.583], [9.9, 5.244, 26.545], [6.403, 8.051, 26.601], [8.277, 9.823, 22.507], [1.153, 9.202, 26.17], [9.902, 10.494, 26.546], [8.15, 3.951, 26.174], [0.423, 2.641, 16.515], [1.152, 7.732, 24.779], [1.15, 5.207, 24.587], [2.9, 5.244, 26.541], [4.091, 10.315, 17.675], [2.564, 8.87, 19.529], [2.902, 1.368, 25.071], [8.834, 3.524, 20.379], [8.153, 9.201, 26.174], [6.398, 2.801, 26.601], [6.4, 1.365, 25.076], [1.151, 3.952, 26.169], [8.149, 2.48, 24.788], [4.486, 3.473, 21.846], [2.902, 6.618, 25.071], [8.301, 5.368, 22.316], [4.66, 10.457, 24.588], [2.985, 3.947, 16.576], [2.902, 8.054, 26.596], [4.657, 5.208, 24.589], [4.652, 3.952, 26.171], [6.253, 9.535, 19.339], [1.306, 7.052, 21.187], [1.359, 10.245, 22.485], [8.152, 7.731, 24.785], [9.832, 1.133, 22.922], [4.073, 4.594, 18.951], [8.15, 5.204, 24.591], [1.152, 4.29, 17.367], [2.868, 6.83, 19.683], [5.141, 1.122, 18.826], [4.654, 7.732, 24.783], [9.899, 1.366, 25.074], [10.263, 8.606, 19.787], [9.96, 6.487, 22.999], [1.491, 3.233, 21.851], [7.024, 3.573, 22.325], [8.151, 10.455, 24.591], [10.187, 2.45, 21.432], [6.401, 5.242, 26.548], [8.577, 0.254, 20.743], [1.09, 3.67, 19.254], [10.169, 9.041, 22.451], [1.15, 10.457, 24.587], [2.75, 3.301, 20.237], [9.904, 8.053, 26.597], [4.521, 10.26, 22.498], [4.655, 9.202, 26.172], [1.149, 2.481, 24.78], [1.114, 5.282, 22.434], [4.634, 7.012, 20.956], [6.319, 1.202, 22.939], [9.531, 6.008, 20.64], [6.403, 6.615, 25.075], [4.652, 2.482, 24.782], [9.901, 6.616, 25.073], [6.402, 10.492, 26.55], [2.903, 10.494, 26.54], [6.252, 9.192, 22.133], [2.899, 2.804, 26.595], [2.944, 9.113, 22.262], [4.579, 5.512, 22.372], [2.901, 1.067, 22.975], [9.902, 2.803, 26.598], [9.638, 1.598, 18.88], [0.976, 2.521, 13.169], [6.352, 2.64, 19.92], [7.44, 4.098, 19.607], [8.993, 7.003, 13.467], [1.151, 0.233, 17.876], [7.146, 9.611, 17.821], [2.517, 6.408, 15.264], [5.921, 2.467, 21.73], [2.813, 5.207, 20.968], [10.29, 7.892, 13.478], [8.804, 9.667, 18.162], [9.825, 4.024, 22.659], [1.892, 6.222, 18.066], [8.218, 7.915, 21.564], [5.504, 5.537, 16.666], [4.941, 0.918, 20.904], [0.372, 8.048, 15.126], [2.562, 9.658, 18.024], [3.358, 1.862, 19.107], [6.374, 8.516, 16.565], [1.362, 6.98, 16.17], [0.201, 5.659, 16.319], [9.206, 3.71, 14.437], [7.704, 4.364, 18.08], [5.824, 7.091, 17.437], [2.713, 5.102, 12.483], [9.99, 0.312, 15.7], [2.088, 0.974, 14.965], [6.924, 5.523, 20.574], [5.271, 2.742, 17.413], [6.75, 0.646, 17.423], [7.029, 7.145, 18.629], [9.811, 0.138, 19.476], [2.884, 6.201, 23.103], [10.111, 7.582, 21.069], [0.797, 1.004, 16.219], [6.408, 6.291, 22.929], [2.261, 8.531, 16.856], [4.449, 7.401, 18.297], [9.707, 2.89, 13.201], [0.708, 0.632, 20.712], [4.482, 4.198, 17.345]]}, "structure_after_r2SCAN": {"cell_angstrom": [10.5, 10.5, 32.0], "elements": "Si Si Si O O O O O Si O O O O O O O O O Si O Si O O O Si O O O O O Si O Si O O Si Si O Si Si Si O O O Si O O O Si O O Si O Si Si O O O O O O O O Si O O O Si Si O Si Si Hf O O Hf Hf O Hf O O O O O O Hf O Hf O Hf Hf O O Hf Hf O O O O Hf O O Hf O O O O Hf Hf Hf O Hf O O O O O Hf O O O O O Hf O Hf Hf O Hf O O O Hf O Hf O O O O O Hf O O O O O V O O V O V O V O O O O O O O V O O V O O O V O O O O O O O V O V V O O O V O V", "tags": "101000110010010110110100101010110101100011110110011011010001100101011000122122212221121222221212122211121121112211112121112121221111222221211121111111111111111111111111111111111111111111", "positions_angstrom": [[4.736, 8.314, 11.378], [5.356, 6.507, 6.018], [5.48, 1.692, 9.337], [4.18, 5.397, 5.857], [1.628, 4.806, 5.785], [1.114, 8.47, 7.952], [4.794, 2.63, 10.447], [5.213, 4.2, 12.496], [8.049, 5.33, 6.23], [6.78, 2.412, 8.682], [9.089, 1.168, 13.375], [6.089, 2.103, 6.166], [2.906, 4.525, 8.081], [3.551, 2.175, 12.72], [0.042, 10.028, 6.153], [8.823, 3.203, 11.745], [4.627, 6.933, 12.23], [6.75, 5.894, 5.424], [2.987, 5.587, 9.29], [5.551, 9.387, 12.263], [1.043, 8.726, 6.36], [5.468, 7.974, 9.964], [2.514, 9.02, 5.8], [9.442, 9.755, 8.486], [0.597, 1.564, 9.704], [4.476, 9.098, 7.704], [3.344, 9.035, 10.947], [7.927, 3.803, 6.738], [1.976, 0.073, 12.523], [8.487, 1.21, 6.935], [9.82, 4.032, 10.796], [2.042, 0.872, 10.05], [0.017, 8.71, 9.11], [0.092, 4.873, 11.972], [3.513, 2.834, 6.144], [2.24, 1.475, 13.319], [9.314, 0.191, 12.081], [0.571, 7.324, 5.699], [4.574, 1.642, 6.517], [4.758, 7.742, 8.538], [4.936, 2.647, 12.064], [10.066, 0.872, 10.8], [5.88, 0.33, 10.098], [6.074, 1.541, 12.443], [0.358, 5.767, 6.138], [0.442, 3.14, 10.015], [0.838, 9.126, 10.428], [5.62, 6.753, 7.6], [9.351, 6.058, 8.664], [1.655, 5.79, 10.197], [9.003, 4.913, 9.736], [4.083, 9.208, 6.123], [4.19, 5.214, 10.306], [1.435, 5.748, 11.81], [9.804, 0.37, 7.357], [9.662, 7.4, 9.488], [4.896, 7.964, 5.399], [0.142, 5.61, 7.759], [4.504, 1.344, 8.122], [7.882, 10.224, 11.575], [10.028, 9.411, 12.752], [0.369, 1.413, 8.062], [4.37, 0.25, 5.699], [4.253, 5.38, 11.921], [9.456, 5.36, 5.403], [1.198, 7.192, 12.493], [3.315, 7.041, 8.704], [2.074, 10.018, 10.993], [6.351, 0.148, 11.638], [8.207, 6.273, 7.55], [3.06, 4.377, 6.458], [7.349, 2.369, 7.146], [7.739, 8.177, 20.457], [11.222, 5.71, 26.387], [7.725, 8.517, 26.442], [9.522, 10.283, 22.365], [2.475, 9.668, 26.011], [11.224, 10.96, 26.388], [9.472, 4.417, 26.016], [1.468, 3.336, 16.469], [2.474, 8.198, 24.621], [2.472, 5.673, 24.429], [4.222, 5.71, 26.383], [5.076, 10.726, 17.406], [3.674, 9.396, 19.294], [4.224, 1.834, 24.913], [10.119, 4.022, 20.091], [9.476, 9.667, 26.016], [7.72, 3.267, 26.443], [7.723, 1.831, 24.918], [2.473, 4.418, 26.011], [9.471, 2.946, 24.629], [5.828, 3.892, 21.736], [4.224, 7.084, 24.913], [9.596, 5.836, 22.138], [5.982, 10.923, 24.43], [4.119, 4.35, 16.813], [4.224, 8.52, 26.438], [5.979, 5.674, 24.431], [5.974, 4.418, 26.013], [7.34, 9.929, 19.188], [2.568, 7.528, 21.13], [2.566, 10.791, 22.302], [9.474, 8.197, 24.627], [11.239, 1.671, 22.722], [5.629, 4.812, 18.994], [9.473, 5.67, 24.433], [2.263, 4.854, 17.534], [4.121, 7.415, 19.712], [6.27, 1.434, 18.638], [5.976, 8.198, 24.625], [11.221, 1.832, 24.916], [11.537, 9.077, 19.661], [11.257, 6.943, 22.84], [2.862, 3.688, 21.803], [8.38, 3.982, 22.074], [9.473, 10.921, 24.433], [11.575, 3.023, 21.122], [7.723, 5.708, 26.39], [9.774, 0.654, 20.592], [2.306, 3.952, 19.322], [11.437, 9.529, 22.326], [2.472, 10.923, 24.429], [4.155, 3.696, 20.215], [11.227, 8.519, 26.439], [5.758, 10.685, 22.345], [5.977, 9.668, 26.014], [2.471, 2.947, 24.622], [2.454, 5.742, 22.31], [5.925, 7.479, 20.851], [7.689, 1.615, 22.767], [10.767, 6.524, 20.446], [7.725, 7.081, 24.917], [5.974, 2.948, 24.624], [11.223, 7.082, 24.915], [7.724, 10.958, 26.392], [4.225, 10.96, 26.382], [7.509, 9.628, 21.998], [4.222, 3.27, 26.437], [4.162, 9.624, 21.986], [5.907, 5.939, 22.232], [4.201, 1.528, 22.818], [11.224, 3.269, 26.44], [10.691, 1.982, 18.632], [0.975, 2.479, 13.162], [7.641, 2.966, 19.754], [8.624, 4.514, 19.466], [9.344, 7.017, 13.878], [2.113, 0.632, 17.722], [8.28, 9.903, 17.669], [2.787, 6.312, 15.527], [7.261, 2.843, 21.549], [4.122, 5.649, 20.833], [10.559, 7.976, 13.596], [9.925, 9.973, 18.081], [11.148, 4.527, 22.391], [3.172, 6.53, 18.305], [9.495, 8.377, 21.448], [6.615, 5.884, 16.552], [6.194, 1.355, 20.776], [0.9, 8.286, 15.131], [3.556, 10.07, 17.764], [4.529, 2.213, 19.031], [7.496, 8.836, 16.375], [1.92, 7.429, 16.304], [0.886, 6.407, 17.203], [9.252, 3.634, 14.528], [8.732, 4.797, 17.922], [6.952, 7.444, 17.29], [2.75, 5.106, 12.489], [10.502, 1.173, 15.908], [2.476, 1.194, 14.908], [8.186, 5.978, 20.451], [6.435, 2.995, 17.228], [7.861, 0.915, 17.232], [8.176, 7.596, 18.478], [10.984, 0.564, 19.304], [4.23, 6.682, 22.948], [11.367, 8.048, 20.941], [1.452, 1.636, 16.292], [7.715, 6.742, 22.788], [3.108, 8.827, 16.705], [5.582, 7.822, 18.14], [9.709, 2.798, 13.285], [1.889, 1.108, 20.486], [5.717, 4.502, 17.333]]}, "notes_on_the_results": {"note": "This is one small cell. Its step scatters from cell to cell by 0.6 to 1.2 V, depending on the layer, so only the mean of many is a prediction. A state's shares are as the DFT code divides it among the atoms, and another division would give other shares. In 27 of the 111 cells in the mean, cutting 3 bonds or fewer would part the two films. The other 84 have a mean shift of −0.61 ± 0.08 V."}, "run_times": ["melt and quench of 2 cells with the learned potential PET-MAD, 64 runs (186 atoms): 2,496 to 8,073 s each on 4 vCPUs (AMD EPYC, Intel Xeon).", "r²SCAN relaxation, 127 runs (186 atoms): 136 to 1,476 s each on 16 vCPUs (AMD EPYC, Intel Xeon).", "HSE06 single point, 4 runs (186 atoms): 783 to 1,793 s each on 16 vCPUs (AMD EPYC, Intel Xeon)."]}